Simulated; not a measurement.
{"formula": "CaGa2O4", "space_group": "Pnma", "property": "vacancy", "of": {"defect": "O vacancy", "site": ["O", "4c", 0.0818, 0.25, 0.5721], "charge": 0}, "method": {"name": "r²SCAN supercell, relaxed in a fixed cell", "program": "dft", "known_error": "In 25 pure metals the vacancy's energy was 0.3 eV from the measured one on average and up to 1.1 eV off, and O's in twelve oxides 0.8 eV and up to 1.9; no alloy or metallic compound was checked, and of magnetic compounds only two oxides, whose O vacancies were 0.3 and 0.9 eV too high."}, "notes": ["It is in a supercell of 112 atoms that repeats every 10.9 Å.", "In the compound the chemical potential of O is at most its element's, and wherever it is lower, the vacancy costs less by as much.", "Only the neutral defect was calculated, though in a crystal with a gap a charged one may cost less.", "An element's sites are numbered in the order in which the structure lists them.", "The remaining notes are on the crystal's structure and ground state.", "A real form can lie above another if it is made at high pressure or temperature. DFT can also misrank two forms, as r²SCAN puts rutile above anatase, and hcp Co above bcc.", "The gap in r²SCAN is typically 20 to 30% too narrow, by our tests."], "values": {"formation_energy_with_its_atom_put_in_its_element_eV": 5.67, "the_same_with_no_atom_moved_eV": 5.91, "element_as": "O₂ molecules", "change_of_net_moment_muB": 0.0}, "structure": {"cell": {"a": 9.115, "b": 2.984, "c": 10.565}, "sites": [["Ca", "4c", 0.2426, 0.25, 0.1547], ["Ga", "4c", 0.0645, 0.25, 0.3885], ["Ga", "4c", 0.0821, 0.25, 0.8959], ["O", "4c", 0.0818, 0.25, 0.5721], ["O", "4c", 0.2958, 0.25, 0.8394], ["O", "4c", 0.3824, 0.25, 0.5222], ["O", "4c", 0.4732, 0.25, 0.2836]], "relaxed_in": "r²SCAN", "starting_structure": "a calculated one from the Materials Project"}, "ground_state": {"method": "r²SCAN", "program": "dft", "energy_above_hull_meV_per_atom": 8, "magnetic_order": "none"}, "notes_on_the_results": {"notes": ["Of the sites that DFT relaxed, the cheapest is O1.", "Relaxing moves the nearest atoms: 3 Ga by between 0.43 Å inwards and 0.08 Å outwards.", "The crystal's gap in r²SCAN is 4.06 eV, and the vacancy leaves 2.0 electrons in it, about 1.9 eV above the valence band.", "A learned potential (PET-OMat) gave DFT its first guesses, and found no other low minimum by pushing the atoms around this vacancy. From the undistorted crystal, DFT reached the same energy. Also relaxed: O4, 0.04 eV higher (its largest move is Ga's 0.12 Å and its highest filled level lies about 2.1 eV above the valence band); O3, 0.20 eV higher (its largest move is Ga's 0.07 Å and its highest filled level lies about 2.4 eV above the valence band); O2, 0.23 eV higher (its largest move is Ga's 0.09 Å and its highest filled level lies about 1.9 eV above the valence band).", "The remaining notes are on the crystal's structure and ground state.", "The crystal lies 8 meV per atom above another structure of this formula, a measured one (COD 2002270) in space group Pna2_1."]}, "run_times": {"this_property": ["The learned potential PET-OMat, relaxations of a supercell with a vacancy (111 atoms, 4 defect positions): 98 s on 16 vCPUs (AMD EPYC).", "r²SCAN relaxation in a fixed cell, 6 runs (4 k-points): from 38 s (111 atoms, 6 steps) to 55 s (111 atoms, 10 steps) on 16 vCPUs (AMD EPYC), summing to 4.8 min.", "r²SCAN single point, 16 runs (111 atoms): from 21 s (4 k-points) to 67 s (4 k-points, spin-polarised) on 16 vCPUs, summing to 12 min.", "r²SCAN single point, 2 runs (28 atoms): 14 s (16 k-points) and 24 s (64 k-points) on 4 vCPUs (AMD EPYC).", "Together these used 5.0 vCPU-hours.", "Its runs, timed or not, include those on the perfect crystal, but not any shared ones behind its element's energy."]}}